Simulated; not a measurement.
{"material": "amorphous Ge₃₄Se₄₆Te₂₀", "nominal_atomic_percent": {"Ge": 34.0, "Se": 46.0, "Te": 20.0}, "how_its_cells_were_made": "A learned potential (a NEP) cooled 6 melts of about 100 atoms (starting temperature 1200 K) at 0.7 K/ps, under 0.3 GPa, and another, PET-MAD, annealed them. VASP, in r²SCAN+rVV10 without spin, then relaxed each glass's atoms and volume at 0 K. The melts were cooled under a load, which was chosen to bring six trial glasses near their measured densities. So fast a quench leaves more disorder than a real glass has, and the composition may really crystallise or unmix.", "cell": "Number 5 of 6. One cell's values scatter about the glass's.", "atoms_in_the_cell": {"Ge": 34, "Se": 46, "Te": 20}, "structure": {"method": "A learned potential's quench, last relaxed in r²SCAN+rVV10 by our DFT code.", "cubic_cell_side_angstrom": 14.526, "positions_angstrom": {"Ge": [[11.21, 14.14, 5.04], [7.5, 9.33, 5.87], [11.78, 0.43, 8.5], [1.55, 1.71, 3.34], [7.91, 13.57, 10.96], [3.92, 4.53, 9.06], [9.23, 2.47, 10.27], [8.71, 14.17, 1.8], [12.69, 6.08, 8.09], [5.86, 11.09, 9.46], [13.96, 7.86, 11.01], [11.92, 1.64, 0.77], [4.51, 5.69, 1.46], [6.09, 7.27, 8.22], [0.23, 2.29, 12.75], [2.16, 1.55, 9.92], [7.37, 10.26, 12.33], [0.48, 12.8, 9.54], [8.38, 12.74, 14.39], [11.93, 12.63, 1.58], [3.55, 14.04, 4.12], [6.2, 3.54, 8.63], [4.34, 11.26, 6.28], [4.69, 3.54, 13.03], [5.08, 7.15, 12.51], [7.62, 6.0, 1.67], [7.37, 9.1, 9.18], [14.27, 4.09, 2.38], [8.71, 1.6, 6.74], [13.28, 12.35, 7.0], [0.23, 11.16, 11.58], [10.08, 7.89, 3.56], [1.82, 7.31, 3.12], [11.88, 5.02, 10.75]], "Se": [[12.12, 3.93, 1.4], [1.29, 13.88, 3.39], [7.6, 5.42, 8.32], [7.53, 10.51, 0.13], [3.84, 13.56, 6.43], [9.14, 9.12, 7.6], [5.71, 7.76, 5.92], [12.73, 1.0, 13.2], [13.4, 5.93, 12.33], [9.01, 11.47, 11.08], [6.39, 13.44, 9.15], [9.95, 0.29, 10.87], [14.43, 1.28, 10.47], [14.45, 3.01, 4.51], [3.36, 5.54, 3.52], [10.83, 6.71, 9.44], [14.29, 6.46, 2.26], [9.66, 13.97, 7.24], [6.36, 5.14, 12.24], [3.76, 10.54, 8.48], [6.88, 2.24, 10.54], [11.75, 11.52, 5.46], [12.43, 5.8, 5.78], [2.77, 3.67, 10.98], [6.69, 11.52, 6.17], [6.33, 1.94, 6.87], [13.49, 0.15, 6.54], [0.7, 11.21, 7.56], [12.86, 0.2, 2.39], [2.62, 1.75, 7.57], [9.9, 3.16, 8.1], [3.26, 10.36, 4.35], [5.16, 10.84, 11.73], [8.44, 9.61, 3.74], [9.51, 1.61, 0.71], [13.23, 3.98, 9.07], [7.88, 8.15, 11.35], [1.37, 2.81, 1.22], [3.78, 1.9, 4.09], [6.9, 14.05, 13.05], [14.4, 7.63, 8.66], [10.23, 3.83, 11.95], [12.41, 12.58, 9.26], [9.98, 12.58, 2.99], [6.22, 4.04, 1.52], [5.85, 7.65, 1.45]], "Te": [[3.9, 7.05, 9.62], [2.19, 4.23, 7.18], [8.92, 5.62, 3.88], [12.43, 9.76, 11.87], [7.02, 0.23, 3.61], [9.43, 2.09, 4.34], [10.93, 12.49, 13.69], [10.91, 8.3, 1.11], [13.23, 10.57, 2.57], [1.67, 8.9, 11.82], [2.18, 0.26, 13.48], [2.99, 5.61, 13.88], [1.49, 8.7, 5.31], [11.97, 8.31, 5.33], [9.32, 6.41, 14.29], [14.49, 9.41, 0.25], [0.86, 12.23, 13.97], [3.65, 14.32, 11.17], [5.09, 12.79, 2.53], [2.54, 9.11, 1.34]]}}, "density": {"method": "The volume that VASP's r²SCAN+rVV10 gave after the learned potential's quench.", "known_error": "It was about 4% under the measured density in 32 chalcogenide glasses and films.", "g_per_cm3": 4.69}, "thermal_conductivity": {"method": "Calculated by the harmonic theory of Allen and Feldman, in r²SCAN+rVV10 without spin, by our plane-wave PAW DFT code. That relaxed the cell's atoms again at its volume, to 0.003 eV/Å, and found its force constants by perturbation theory, at 300 eV and Γ. They were interpolated to 4×4×4 wavevectors, with the long-ranged forces of the Born charges. A mode's diffusivity sums its couplings to the others by the heat flux, and we gave that sum's delta function a Gaussian's standard deviation of 0.37 meV, which is four spacings of the lower half of the modes. The modes have Bose–Einstein statistics, and the structure is frozen at every temperature. Anharmonicity, the long free paths of sound waves, any electrons' heat and a film's interfaces are left out.", "known_error": "It usually reads low, and it failed its check on changes. For about 35 chalcogenide glasses and films at room temperature, it gave a median of about 0.75 of the measured value, and 0.6 to 1.15 for eight in ten. Most bulk selenides read about 0.7, as did Ge₂Sb₂Te₅, the best-measured film, while one laboratory's films and two Te-rich glasses mostly read high. It followed the changes among bulk Ge–Ga–Se glasses, but among like tellurides it did worse than assuming none. Other temperatures are unchecked, and many such glasses soften or crystallise below 600 K.", "at_300_k_w_per_m_k": 0.144, "along_x_y_and_z_at_300_k_w_per_m_k": [0.127, 0.169, 0.137], "by_temperature_w_per_m_k": {"100 K": 0.131, "150 K": 0.138, "200 K": 0.142, "250 K": 0.143, "300 K": 0.144, "400 K": 0.145, "500 K": 0.146, "600 K": 0.146}}, "dielectric_response": {"method": "Perturbation theory in r²SCAN+rVV10 by our DFT code, on one shifted k-point, with the ions' part from the harmonic modes at Γ. One soft mode can dominate that part in a cell.", "known_error": "These weren't checked against measurements, and defect levels in a quenched cell's gap can inflate them. In 99 chalcogenide cells the electronic constant was a median 6% above that of a method in VASP, and the static one 9%.", "electronic_dielectric_constant": 8.78, "static_dielectric_constant": 14.5, "mean_born_charges_e": {"Ge": 2.26, "Se": -1.44, "Te": -0.52}}, "run_times": ["r²SCAN+rVV10 relaxation, perturbation theory with a field and Allen–Feldman sums in our DFT code (100 atoms): 1,119 s on 16 vCPUs (AMD EPYC)."]}